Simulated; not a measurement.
{"formula": "Ba2ZnO3", "space_group": "C2/c", "property": "point defect", "of": {"defect": "Li on Zn's site"}, "method": {"name": "HSE06 supercell at one k-point, with the atoms held where r²SCAN left them after a search in PBEsol, and corrected for its size", "program": "VASP 6.6.1, with our DFT code for the band gap and the permittivities, and pydefect 0.10.1 for the correction", "known_error": "Only two deep acceptors' levels were checked, which were 0.06 and 0.13 eV deeper than measured; it binds localised holes less deeply than our study in r²SCAN, by up to 2 eV in the widest gaps."}, "notes": ["Charges from +1 to −1 were calculated, in a supercell of 72 atoms whose images lie 10.5 Å apart. There, at one mean-value k-point, away from Γ, VASP relaxed seven defect structures with PBEsol, and then, with r²SCAN, the best at each charge that the defect held. A relaxation stops, often at its first step in the second functional, once it is predicted to gain under 4 meV more in the first or 8 meV in the second, and that gain is counted. One that runs out of steps may have up to 50 meV left. The size correction (after Kumagai and Oba) uses a static permittivity of 17 to 22 by axis.", "This Li has no valence electron left to give once the defect's charge is −1, so at +1 the further holes are on the host's atoms, some of which may have formed a new bond. Only the nearest neighbours are listed, so longer bonds may be left out.", "The remaining notes are on the crystal's structure and ground state.", "The gap in r²SCAN is typically 20 to 30% too narrow, by our tests."], "caution": "Some of these results are doubtful; see the notes after them.", "values": {"host_band_gap_eV": 4.41, "stable_charges": [1, -1], "transition_levels": [{"charges": "+1/-1", "above_valence_band_eV": 0.73, "below_conduction_band_eV": 3.68}]}, "structure": {"cell": {"a": 5.849, "b": 11.374, "c": 12.585, "beta": 93.29}, "sites": [["Ba", "8f", 0.2336, 0.2051, 0.3474], ["Ba", "8f", 0.2409, 0.1037, 0.925], ["Zn", "8f", 0.2294, 0.4983, 0.8362], ["O", "4e", 0, 0.003, 0.25], ["O", "4e", 0, 0.4063, 0.25], ["O", "8f", 0.1818, 0.3297, 0.8669], ["O", "8f", 0.2271, 0.0985, 0.5352]], "relaxed_in": "r²SCAN", "starting_structure": "a measured one from the Crystallography Open Database"}, "ground_state": {"method": "r²SCAN", "program": "our DFT code", "energy_above_hull_meV_per_atom": 0, "magnetic_order": "none"}, "notes_on_the_results": {"notes": ["VASP then ran HSE06 on three of the defect's structures and on the perfect cell, with the atoms held. Those are the states that were stable in r²SCAN or might become so, and the hybrid hasn't tested any other charge. The valence-band top is the perfect cell's highest level, moved by r²SCAN's step from its k-point to the true top, and the gap of 4.4 eV is HSE06's by our DFT code.", "As the Fermi level rises through the gap, the defect's charge goes from +1 to −1. (+1/−1) lies 0.73 eV above the valence-band top and 3.68 eV below the conduction-band bottom. It takes more than one electron at once (negative U), and there the charge 0 lies 0.25 eV higher.", "Counting from the valence-band top, the study from r²SCAN's energies, in the same gap, has (+1/0) unsettled at 0.59 eV; (0/−1) at 0.70 eV. That study's energy at a charge of 0 isn't plain r²SCAN's, whose self-interaction tends to spread a carrier. The trapped hole's energy is taken from its orbital, as calculated in the same structure without that carrier.", "At a charge of −1, it has 4 O at 1.93 to 2.11 Å, where Zn had 4 O at 1.97 to 2.00 Å. At a charge of +1, it has 4 O at 1.84 to 1.96 Å, where Zn had 4 O at 1.97 to 2.00 Å, and lies 0.3 Å off the site, and 2 O atoms have moved 0.8 to 0.9 Å off their sites.", "At a charge of +1, HSE06 leaves a force of 0.8 eV/Å, net of any in the perfect cell, on an atom, so that state might gain up to some tenths of an eV by relaxing. With self-interaction taken out, the study in r²SCAN traps a hole 0.70 eV from the valence-band top, at a charge of 0. Methods can differ by half an eV or more on such a carrier, even on one structure.", "HSE06 often makes so wide a gap too narrow, by a few tenths of an eV or, in the widest, by over 2 eV, so levels may lie further from one edge or both than is given, and one just inside the true gap may be missed."]}, "run_times": {"this_property": ["Our DFT code, r²SCAN single point (24 atoms, 24 k-points): 13 s on 4 vCPUs (AMD EPYC).", "Our DFT code, HSE06 single point with band energies (24 atoms, 20 k-points, bands at 1 k-point): 2.6 min on 16 vCPUs (AMD EPYC).", "Our DFT code, r²SCAN single point with band energies (24 atoms, 50 k-points, bands at 4 k-points): 10 s on 16 vCPUs (AMD EPYC).", "Our DFT code, r²SCAN DFPT Γ-point phonons, permittivity and Born charges with their ground state (24 atoms, 24 k-points, further k-points of its own for the field's response): 72 s on 16 vCPUs (AMD EPYC).", "pydefect, finite-size charge corrections, 18 runs: 2 to 4 s each on 4 vCPUs, summing to 46 s.", "Its runs, timed or not, include those on the perfect crystal, and the semilocal search for the defect's structures."]}}